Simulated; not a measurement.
{"title": "H* + H* → H₂(g), at the two atoms of one dimer (Ge–H and Ge–H) on H-covered Ge(001)-2×1, strained by −1.5% in its plane", "sort": "recombinative desorption", "process": "epitaxy on Ge from the vapour, or its doping, pretreatment or contamination", "equation": "H* + H* → H₂(g)", "surface": "H-covered Ge(001)-2×1, strained by −1.5% in its plane: rows of dimers, eight to a cell. Each dangling bond bears H. The site is the two atoms of one dimer (Ge and Ge), which each bear H. In the equation, * marks a group on the surface.", "series": [{"series": "recombinative desorption, as the strain changes (reaction: H* + H* → H₂(g); crystal: Ge; face: (001)-2×1; cover of the other sites: H; at the two atoms of one dimer (Ge–H and Ge–H))", "what_changes": "the strain", "here": "strained by −1.5% in its plane"}, {"series": "recombinative desorption, as the crystal changes (reaction: H* + H* → H₂(g); face: (001)-2×1; cover of the other sites: H; site: the two atoms of one dimer; strain: strained by −1.5% in its plane)", "what_changes": "the crystal", "here": "Ge, at the two atoms of one dimer (Ge–H and Ge–H)"}, {"series": "recombinative desorption, as the cover of the other sites changes (reaction: H* + H* → H₂(g); crystal: Ge; face: (001)-2×1; strain: strained by −1.5% in its plane; at the two atoms of one dimer (Ge–H and Ge–H))", "what_changes": "the cover of the other sites", "here": "H"}, {"series": "recombinative desorption, as the reaction changes (crystal: Ge; face: (001)-2×1; cover of the other sites: H; site: the two atoms of one dimer; strain: strained by −1.5% in its plane)", "what_changes": "the reaction", "here": "H* + H* → H₂(g), at the two atoms of one dimer (Ge–H and Ge–H)"}, {"series": "recombinative desorption, as the site changes (reaction: H* + H* → H₂(g); crystal: Ge; face: (001)-2×1; cover of the other sites: H; strain: strained by −1.5% in its plane)", "what_changes": "the site", "here": "at the two atoms of one dimer (Ge–H and Ge–H)"}], "method": {"slab": "The slab has 7 atomic layers, and was built, before its strain, at the bulk's r²SCAN+rVV10 lattice constants. Its lowest two layers are held, as is the underside's ending of H. The top's reconstruction and cover were chosen, and weren't tested against others. For this record DFT relaxed all but the 64 held atoms of the slab's 160 (Ge₁₁₂H₄₈), in a periodic cell of 15.76 by 15.76 Å at 90° (2.48 nm²) that is 25 Å high.", "dft": "Plane-wave PAW DFT in our DFT code, with a cutoff of 510 eV (around which the plane waves fade out), the single k-point (0.25, 0.25), Gaussian smearing of 0.02 eV and a dipole correction. Each gas is one molecule in a box, at the same cutoff. Structures were converged on r²SCAN+rVV10's own forces, to 0.03 eV/Å unless a doubt says otherwise, by our optimiser, in which a learned potential only chooses the next point. Each energy is then a single point with a search for lower electronic states, magnetic ones included. The values in HSE06-D3(BJ), rev-vdW-DF2 and RPBE are such single points on r²SCAN+rVV10's structures, and not those methods' own minima or saddles. RPBE has no dispersion term, so can put a state that dispersion binds, as it does a large adsorbed molecule, far too high.", "search": "Paths were searched with the potential PET-MAD (PET-MAD-S 1.6, learned from r²SCAN without spin), with D3(BJ) added. From 3 choices of reacting atoms it relaxed 190 poses with the bonds half made, tried to climb from 3 of them to saddles, and drove the bonds from 20 other starts, and found 23 paths, repeats included. One of the lowest paths was then tried in DFT. Each saddle has a negative curvature in DFT, and was followed down on both sides. A lower path, or another reaction altogether, may exist.", "clusters": "A value “on a cluster” is the slab's in HSE06-D3(BJ), plus the named method's less HSE06-D3(BJ)'s on H14Ge9, which is cut from each structure around the reacting atoms, with H on its 12 cut bonds. A gas is its own cluster. Those runs are our DFT code's, all-electron and scalar-relativistic, with the functionals in x2c-TZVPPall with added diffuse functions, and with no counterpoise correction. Whatever the cluster leaves out, such as most of a molecule's binding by dispersion, stays the hybrid's. As a test of the cut, the change from r²SCAN+rVV10 to HSE06-D3(BJ) in the barrier differs by 0.00 eV between cluster and slab, or 0% of that value.", "zero_point_terms": "They are harmonic, from the vibrations of 8 atoms at and around the reacting bonds, with all the others held. Each is for r²SCAN+rVV10's own states, and needn't suit a method whose value is between others.", "warnings": "The optimiser's points go through the program's interface for dynamics, which can warn of a trajectory's energy whenever the search jumps to an unrelated structure. A real change of electronic state at a given structure shows against its single point, and is then listed as a doubt."}, "known_errors": ["This sort of step missed our check against measurements. Against 6 measured barriers to the desorption of H₂ from Si, Ge and diamond, and of HCl and HBr from Ge, with zero-point terms added and the lowest of our mechanisms for each, r²SCAN+rVV10 was off by 0.33 eV on average (15% of their mean size), and too high in 4. On the same structures the error was 0.34 eV (15%) in HSE06-D3(BJ), 0.43 eV (19%) in rev-vdW-DF2, 0.49 eV (21%) in RPBE. Of 8 differences over 0.3 eV between those cases, r²SCAN+rVV10 had the right sign in 8, and was off by 0.63 eV (39%) on average. Most of the references rest on desorption peaks with an assumed prefactor, and are uncertain by about 15%. The largest misses, on diamond, are each for one mechanism. ", "In 94 random steps of this kind, a second search with two to four times the tries found a path more than 0.1 eV lower, or one with no barrier, in 6, where barriers averaged 1.0 eV. Six slower ones hadn't ended, and neither search can find a mechanism that wasn't among its routes.", "On our structures, mostly of non-metals, VASP's single points repeated 133 of r²SCAN+rVV10's barriers to 0.008 eV on average (1% of their mean size), and 159 reaction energies to 0.012 eV (1%). A finer k-mesh moved such values by under 0.01 eV on average (under 1%), and by 0.17 eV at most.", "Energies are electronic ones, extrapolated to no smearing, with no zero-point, thermal or entropy terms and no spin–orbit coupling. They hold for this slab and coverage, and the slab's size wasn't varied for this case."], "reacting_bonds": {"site_and_mechanism": "the two groups join and leave", "bonds_to_form": ["H159–H160"], "bonds_to_break": ["Ge11–H159", "Ge12–H160"], "pairs_that_the_search_drew_together": ["Ge12–H159"]}, "outcome": "One saddle was found on the path.", "values": [{"quantity": "barrier", "definition": "The energy of the saddle less that of the surface before the step.", "eV": {"r²SCAN+rVV10": 2.19, "HSE06-D3(BJ)": 2.25, "rev-vdW-DF2": 1.88, "RPBE": 1.95, "ωB97M-V on a cluster": 2.57}, "agreement": "The slab's 3 methods with dispersion span 0.37 eV, or 17% of r²SCAN+rVV10's value.", "zero_point_term_to_add_eV": {"r²SCAN+rVV10": -0.12}}, {"quantity": "reverse barrier", "definition": "The energy of the saddle less that of the path's end.", "eV": {"r²SCAN+rVV10": 0.84, "HSE06-D3(BJ)": 0.94, "rev-vdW-DF2": 0.98, "RPBE": 1.09, "ωB97M-V on a cluster": 1.17}, "agreement": "The slab's 3 methods with dispersion span 0.14 eV, or 17% of r²SCAN+rVV10's value.", "zero_point_term_to_add_eV": {"r²SCAN+rVV10": -0.04}}, {"quantity": "reaction energy", "definition": "The energy of the products apart less that of the surface before the step. It's negative where the step releases energy. The surface after is the lowest of 3 relaxed forms.", "eV": {"r²SCAN+rVV10": 1.4, "HSE06-D3(BJ)": 1.4, "rev-vdW-DF2": 0.96, "RPBE": 0.84, "ωB97M-V on a cluster": 1.5}, "agreement": "The slab's 3 methods with dispersion agree on the sign, and span 0.44 eV, or 31% of r²SCAN+rVV10's value. RPBE, without dispersion, has the same sign as r²SCAN+rVV10.", "zero_point_term_to_add_eV": {"r²SCAN+rVV10": -0.13}}, {"quantity": "reaction energy before anything leaves", "definition": "The energy of the path's end less that of the surface before the step.", "eV": {"r²SCAN+rVV10": 1.35, "HSE06-D3(BJ)": 1.31, "rev-vdW-DF2": 0.9, "RPBE": 0.86, "ωB97M-V on a cluster": 1.4}, "agreement": "The slab's 3 methods with dispersion agree on the sign, and span 0.45 eV, or 33% of r²SCAN+rVV10's value. RPBE, without dispersion, has the same sign as r²SCAN+rVV10.", "zero_point_term_to_add_eV": {"r²SCAN+rVV10": -0.09}}, {"quantity": "desorption energy of what leaves", "definition": "The energy of the products apart less that of the path's end. It includes the surface's relaxation afterwards, and no barrier to it was searched for.", "eV": {"r²SCAN+rVV10": 0.06, "HSE06-D3(BJ)": 0.09, "rev-vdW-DF2": 0.06, "RPBE": -0.02, "ωB97M-V on a cluster": 0.09}, "agreement": "The slab's 3 methods with dispersion agree on the sign, and span 0.03 eV.", "zero_point_term_to_add_eV": {"r²SCAN+rVV10": -0.05}}], "rate_constants": {"about": "log₁₀ of rates in s⁻¹ over one saddle at one site, by harmonic transition-state theory. Each takes its method's energies, and r²SCAN+rVV10's quantum vibrations of the atoms that the zero-point terms cover, with those under 50 cm⁻¹ raised to that. The spread is that of the methods with dispersion. It isn't the whole error, since tunnelling, other paths, anharmonic motion and the other atoms' entropy are left out. None is given where a barrier is too low for the theory, or from a molecule that the method binds by under 3kT. They haven't been checked against measurements, and aren't rates of growth or etching.", "tables": [{"of": "From the surface before the step over the saddle.", "rates": [{"celsius": 300, "log10_per_second": {"r²SCAN+rVV10": -4.7, "HSE06-D3(BJ)": -5.2, "rev-vdW-DF2": -2.0, "RPBE": -2.6, "ωB97M-V on a cluster": -8.1}, "spread_in_decades": 6.1}, {"celsius": 400, "log10_per_second": {"r²SCAN+rVV10": -1.9, "HSE06-D3(BJ)": -2.3, "rev-vdW-DF2": 0.4, "RPBE": -0.2, "ωB97M-V on a cluster": -4.8}, "spread_in_decades": 5.2}, {"celsius": 500, "log10_per_second": {"r²SCAN+rVV10": 0.1, "HSE06-D3(BJ)": -0.2, "rev-vdW-DF2": 2.1, "RPBE": 1.7, "ωB97M-V on a cluster": -2.4}, "spread_in_decades": 4.5}]}]}, "states": {"about": "All of these are r²SCAN+rVV10's, unless a key names another method. An atom's number is its place in the cell, and a bonded neighbour is any atom within about 1.3 times the sum of the covalent radii, which at a saddle can be a mere contact. Energies count from the surface before the step, with any arriving gas far away. An imaginary wavenumber is from DFT's curvature along a direction that the optimiser's model gave, so its size is a lower limit. Stiff vibrations are the harmonic ones above 1300 cm⁻¹, of the atoms around the reacting bonds alone. Bader's charges are left out where their basins were doubtful, and on a slab with covalent bonds between like atoms, where their signs can mislead. Löwdin's are on another scale, and are too positive by the electrons that their orbitals miss, as their mean shows. A slab's gap and edges are those of the whole thin slab at its k-points, surface states and underside included, so they aren't the material's own. Those points omit Γ, so they can overstate even the slab's gap, and serve only to compare states. Where a molecule has no bound empty level, its LUMO is a state of its box. The dipole is the whole cell's, and is positive where its positive end is on top.", "in_order": [{"state": "the surface before the step", "is": "a minimum", "energy_eV": 0.0, "lengths_Å": {"H159–H160": 3.6, "Ge11–H159": 1.54, "Ge12–H160": 1.54, "Ge12–H159": 3.37}, "stiff_vibrations_per_cm": [2052, 2058], "bonded_neighbours_Å": {"Ge11": "H159 1.54, Ge23 2.43, Ge27 2.43, Ge12 2.49", "Ge12": "H160 1.54, Ge28 2.43, Ge24 2.43, Ge11 2.49", "H159": "Ge11 1.54", "H160": "Ge12 1.54"}, "loewdin_charges_e": {"Ge11": 0.1, "Ge12": 0.1, "H159": -0.02, "H160": -0.02, "mean of all atoms": 0.03}, "gap_eV": {"r²SCAN+rVV10": 1.8, "HSE06-D3(BJ)": 2.19}, "band_edges_from_the_vacuum_eV": {"r²SCAN+rVV10": {"highest_filled": -5.04, "lowest_empty": -3.24}, "HSE06-D3(BJ)": {"highest_filled": -5.21, "lowest_empty": -3.02}}, "dipole_e_Å": 0.22}, {"state": "the path's start", "is": "a minimum", "energy_eV": 0.0, "lengths_Å": {"H159–H160": 3.61, "Ge11–H159": 1.54, "Ge12–H160": 1.54, "Ge12–H159": 3.37}}, {"state": "the saddle", "is": "a saddle", "energy_eV": 2.19, "lengths_Å": {"H159–H160": 0.96, "Ge11–H159": 1.82, "Ge12–H160": 1.95, "Ge12–H159": 2.7}, "angles_deg": {"Ge11–H159–H160": 97, "Ge12–H160–H159": 133}, "imaginary_wavenumber_per_cm": 960, "stiff_vibrations_per_cm": [1636], "bonded_neighbours_Å": {"Ge11": "H159 1.82, Ge23 2.43, Ge27 2.43, Ge12 2.53", "Ge12": "H160 1.95, Ge24 2.46, Ge28 2.46, Ge11 2.53", "H159": "H160 0.96, Ge11 1.82", "H160": "H159 0.96, Ge12 1.95"}, "loewdin_charges_e": {"Ge11": 0.15, "Ge12": -0.11, "H159": 0.0, "H160": 0.09, "mean of all atoms": 0.03}, "gap_eV": {"r²SCAN+rVV10": 1.49, "HSE06-D3(BJ)": 1.86}, "dipole_e_Å": 0.18}, {"state": "the path's end", "is": "a minimum", "energy_eV": 1.35, "lengths_Å": {"H159–H160": 0.75, "Ge11–H159": 3.08, "Ge12–H160": 4.06, "Ge12–H159": 4.57}, "stiff_vibrations_per_cm": [4369], "bonded_neighbours_Å": {"Ge11": "Ge27 2.42, Ge23 2.42, Ge12 2.50", "Ge12": "Ge11 2.50, Ge28 2.51, Ge24 2.51", "H159": "H160 0.75", "H160": "H159 0.75"}, "loewdin_charges_e": {"Ge11": 0.22, "Ge12": -0.1, "H159": 0.04, "H160": 0.04, "mean of all atoms": 0.03}, "gap_eV": {"r²SCAN+rVV10": 1.2, "HSE06-D3(BJ)": 1.59}, "dipole_e_Å": 0.2}, {"state": "the surface after the step", "is": "a minimum", "bonded_neighbours_Å": {"Ge11": "Ge27 2.42, Ge23 2.42, Ge12 2.50", "Ge12": "Ge11 2.50, Ge28 2.51, Ge24 2.51"}, "loewdin_charges_e": {"Ge11": 0.22, "Ge12": -0.1, "mean of all atoms": 0.03}, "gap_eV": {"r²SCAN+rVV10": 1.1, "HSE06-D3(BJ)": 1.5}, "band_edges_from_the_vacuum_eV": {"r²SCAN+rVV10": {"highest_filled": -5.03, "lowest_empty": -3.93}, "HSE06-D3(BJ)": {"highest_filled": -5.19, "lowest_empty": -3.7}}, "dipole_e_Å": 0.17}, {"state": "the leaving gas", "is": "a molecule of H₂", "lengths_Å": {"H159–H160": 0.74}, "stiff_vibrations_per_cm": [4430], "bonded_neighbours_Å": {"H159": "H160 0.74", "H160": "H159 0.74"}, "loewdin_charges_e": {"H159": 0.04, "H160": 0.04, "mean of all atoms": 0.04}, "homo_lumo_gap_eV": {"r²SCAN+rVV10": 10.91, "HSE06-D3(BJ)": 11.49}}]}, "structures": {"about": "Positions in Å of the reacting groups and the atoms that hold them, with the vacuum along +z. The slab is periodic in its plane, so two bonded atoms may be printed a cell apart. The minima and saddles are r²SCAN+rVV10's.", "the path's start": "Ge11 8.61 7.88 15.44; Ge12 11.09 7.88 15.44; Ge23 7.99 5.91 14.16; Ge24 11.71 5.91 14.16; Ge27 7.99 9.85 14.16; Ge28 11.71 9.85 14.16; H159 8.05 7.88 16.87; H160 11.65 7.88 16.88", "the saddle": "Ge11 8.73 7.88 15.24; Ge12 11.23 7.88 15.65; Ge23 7.95 5.85 14.14; Ge24 11.74 5.96 14.20; Ge27 7.95 9.90 14.14; Ge28 11.75 9.80 14.19; H159 8.92 7.88 17.05; H160 9.88 7.89 17.07", "the path's end": "Ge11 8.97 7.88 15.07; Ge12 11.35 7.88 15.86; Ge23 7.97 5.87 14.15; Ge24 11.71 6.01 14.22; Ge27 7.97 9.89 14.16; Ge28 11.71 9.75 14.22; H159 7.07 7.81 17.49; H160 7.76 7.82 17.77"}, "run_times": ["relaxations with the learned potential PET-MAD and D3(BJ) (160 atoms): 30 s on 8 vCPUs (AMD EPYC).", "search for the step's paths with the learned potential PET-MAD and D3(BJ) (160 atoms): 1,232 s on 16 vCPUs (AMD EPYC).", "r²SCAN+rVV10 relaxation in our DFT code, with the learned potential PET-MAD choosing the steps, 4 runs (158 to 160 atoms): 112 to 245 s each on 16 vCPUs (AMD EPYC, Intel Xeon).", "r²SCAN+rVV10 single point in our DFT code, with a search for lower electronic states, 8 runs (158 to 160 atoms): 212 to 1,283 s each on 16 vCPUs (AMD EPYC, Intel Xeon).", "r²SCAN+rVV10 search for saddles and their ends in our DFT code, with the learned potential PET-MAD choosing the steps (160 atoms): 2,407 s on 16 vCPUs (Intel Xeon).", "r²SCAN+rVV10 relaxation of a molecule in our DFT code, with the learned potential PET-MAD choosing the steps (2 atoms): 38 s on 8 vCPUs (Intel Xeon).", "r²SCAN+rVV10 single point of a molecule in our DFT code, with a search for lower electronic states (2 atoms): 57 s on 8 vCPUs (Intel Xeon).", "rev-vdW-DF2 single point of a molecule in our DFT code, with a search for lower electronic states (2 atoms): 29 s on 8 vCPUs (Intel Xeon).", "RPBE single point of a molecule in our DFT code, with a search for lower electronic states (2 atoms): 16 s on 8 vCPUs (Intel Xeon).", "HSE06-D3(BJ) single point of a molecule in our DFT code, with a search for lower electronic states (2 atoms): 26 s on 8 vCPUs (Intel Xeon).", "rev-vdW-DF2 single point in our DFT code, with a search for lower electronic states (160 atoms): 220 s on 16 vCPUs (Intel Xeon).", "RPBE single point in our DFT code, with a search for lower electronic states (160 atoms): 196 s on 16 vCPUs (AMD EPYC).", "a run of our DFT code that needed more memory, 2 runs (158 to 160 atoms): 432 to 1,435 s each on 16 vCPUs (AMD EPYC, Intel Xeon).", "HSE06-D3(BJ) single point in our DFT code, with a search for lower electronic states (160 atoms): 1,460 s on 32 vCPUs (Intel Xeon).", "rev-vdW-DF2 single points on 3 structures in our DFT code, with a search for lower electronic states (160 atoms): 449 s on 16 vCPUs (AMD EPYC).", "RPBE single points on 3 structures in our DFT code, with a search for lower electronic states (160 atoms): 422 s on 16 vCPUs (AMD EPYC).", "HSE06-D3(BJ) single points on 3 structures in our DFT code, with a search for lower electronic states (160 atoms): 6,949 s on 32 vCPUs (Intel Xeon).", "r²SCAN+rVV10 force constants by finite differences in our DFT code, 4 runs (158 to 160 atoms): 824 to 2,490 s each on 16 vCPUs (AMD EPYC, Intel Xeon).", "r²SCAN+rVV10 force constants by finite differences in our DFT code (2 atoms): 61 s on 8 vCPUs (Intel Xeon).", "single points of a molecule or a capped cluster in HSE06-D3(BJ), ωB97M-V, r²SCAN+rVV10, in a triple-zeta basis, in our DFT code, 5 runs (2 to 23 atoms): 4 to 83 s each on 8 vCPUs (Intel Xeon)."]}